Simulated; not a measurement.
{"formula": "Zr2CP", "space_group": "R-3m", "property": "plasma frequency and Fermi velocity", "method": {"name": "r²SCAN", "program": "The DFT code and BoltzTraP2 26.3.1", "known_error": "In our tests on 28 metals, its plasma frequencies missed the measured ones by 13% in the median and were mostly too high, most of all in the magnets Fe and FeSn, at 1.7 and 2.6 times the measured."}, "notes": ["BoltzTraP2 interpolated the bands from 396 irreducible k-points. The sums over the Fermi surface are at 300 K, without spin–orbit coupling. The plasma frequency is Drude's, unscreened. All electrons are taken to have one mean free path λ, which isn't calculated. Correlations that make electrons heavier are left out."], "values": {"plasma_frequency_eV": 5.05, "rms_fermi_velocity_1e5_m_per_s": 6.86, "resistivity_times_mean_free_path_1e-16_ohm_m2": 13.5, "lowest_plasma_frequency_eV": 3.55, "highest_plasma_frequency_eV": 5.65, "resistivity_times_mean_free_path_along_best_axis_1e-16_ohm_m2": 10.8, "resistivity_times_mean_free_path_along_worst_axis_1e-16_ohm_m2": 26.8}, "structure": {"cell": {"a": 3.487, "c": 17.901}, "sites": [["Zr", "6c", 0, 0, 0.2622], ["C", "3a", 0, 0, 0], ["P", "3b", 0, 0, 0.5]], "relaxed_in": "r²SCAN", "starting_structure": "a calculated one from the Alexandria database"}, "ground_state": {"method": "r²SCAN", "program": "dft", "energy_above_hull_meV_per_atom": 51, "magnetic_order": "none"}, "notes_on_the_results": {"notes": ["The plasma frequency is 5.65 eV in the ab plane and 3.55 along c, with a root mean square of 5.05. On their own k-mesh, these sums have 0.33 states per eV and atom at the Fermi level.", "The resistivity times λ is 10.8 × 10⁻¹⁶ Ω m² in the ab plane and 26.8 along c, with a harmonic mean of 13.5."]}, "run_times": {"this_property": ["r²SCAN single point with band energies, 3 runs (4 atoms, 864 k-points): from 10 s (bands at 132 k-points) to 13 s (bands at 396 k-points) on 4 vCPUs (Intel Xeon), summing to 35 s.", "BoltzTraP2, band interpolation and Boltzmann transport, 2 runs (4 atoms, 5 bands): 9 s (396 irreducible k-points) and 10 s (132 irreducible k-points) on 4 vCPUs (AMD EPYC).", "Together these used 3.6 vCPU-minutes."]}}